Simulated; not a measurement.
{"series": "cyclo[CH(O)CHCHCHCHCH]* → C6H6* + O* (C6H6 is benzene, C6H6), on the clean faces of conductors", "what_changes": "the face", "about": "These values are gathered from the members' own records, and the series may have further members that aren't given here. A pair of members is compared in the methods that have both. The methods disagree on it if two put it in opposite orders, each by more than any stated margin, and it's otherwise too close to tell if one is within that margin. Signs are counted likewise. A percentage is null where the mean size is within the margin. Agreement between methods doesn't show that they're right.", "quantities": [{"quantity": "the reaction's energy, in eV", "methods_and_checks": ["Plane-wave PAW DFT. rev-vdW-DF2 made the structures and vibrations, from starts that learned potentials proposed, and r²SCAN+rVV10, optB88-vdW and RPBE are single points on those structures. optB88-vdW is close kin to rev-vdW-DF2, so their agreement shows little, and RPBE has no dispersion, so it binds large fragments too weakly. A star marks what is adsorbed. Each fragment is alone in its cell on a clean face, where a film that grows is crowded and rough. Energies are electronic, with no zero-point energy unless they say so. Against 9 binding energies of H, O and small molecules on Ru, Rh and Ir, derived from measurements, the mean absolute error was 0.33 eV (29% of the mean size) in rev-vdW-DF2, 0.49 (43%) in r²SCAN+rVV10, 0.33 (29%) in optB88-vdW and 0.29 (25%) in RPBE. In rev-vdW-DF2, all of them were too strong. RPBE's error is mostly that of NH₃ and two alkanes, which it binds too weakly or not at all. In rev-vdW-DF2, 7 differences between them of over 0.2 eV (0.61 on average) were 25% off, and 100% had the right sign. So rev-vdW-DF2 missed our pass mark (0.2 eV and 25%, with differences under 50% off and 85% right in sign). Trends between faces are barely tested. No measured case had a halogen, a precursor or a large ligand, or was on Mo or a compound."], "members": [{"member": "Ir(100)", "rev-vdW-DF2": -1.15, "r²SCAN+rVV10": -1.18, "optB88-vdW": -1.18, "RPBE": -1.25}, {"member": "Ir(111)", "rev-vdW-DF2": -0.51, "optB88-vdW": -0.48, "RPBE": -0.44}, {"member": "Ir(211)", "rev-vdW-DF2": -1.12, "r²SCAN+rVV10": -1.17, "optB88-vdW": -1.11, "RPBE": -1.12}, {"member": "Mo(110)", "rev-vdW-DF2": -1.86, "r²SCAN+rVV10": -1.95, "optB88-vdW": -1.91, "RPBE": -1.94}, {"member": "Mo(111)", "rev-vdW-DF2": -1.16, "r²SCAN+rVV10": -1.15, "optB88-vdW": -1.16, "RPBE": -1.08}, {"member": "Mo(321)", "rev-vdW-DF2": -1.57, "r²SCAN+rVV10": -1.66, "optB88-vdW": -1.56, "RPBE": -1.52}, {"member": "Rh(100)", "rev-vdW-DF2": -1.17, "r²SCAN+rVV10": -1.25, "optB88-vdW": -1.18, "RPBE": -1.2}, {"member": "Rh(111)", "rev-vdW-DF2": -1.0, "r²SCAN+rVV10": -1.07, "optB88-vdW": -0.98, "RPBE": -0.92}, {"member": "Rh(211)", "rev-vdW-DF2": -1.13, "r²SCAN+rVV10": -1.18, "optB88-vdW": -1.14, "RPBE": -1.25}, {"member": "Ru(0001)", "rev-vdW-DF2": -1.35, "r²SCAN+rVV10": -1.5, "optB88-vdW": -1.32, "RPBE": -1.23}, {"member": "Ru(10-11)", "rev-vdW-DF2": -1.16, "r²SCAN+rVV10": -1.21, "optB88-vdW": -1.09, "RPBE": -1.16}, {"member": "Ru(10-15)", "rev-vdW-DF2": -1.36, "r²SCAN+rVV10": -1.45, "optB88-vdW": -1.39, "RPBE": -1.47}, {"member": "W(110)", "rev-vdW-DF2": -1.84, "r²SCAN+rVV10": -1.98, "optB88-vdW": -1.86, "RPBE": -1.91}]}, {"quantity": "the barrier, as the rise from the reactants to the highest of them, the top and the products, in eV", "methods_and_checks": ["Plane-wave PAW DFT. rev-vdW-DF2 made the structures and vibrations, from starts that learned potentials proposed, and r²SCAN+rVV10, optB88-vdW and RPBE are single points on those structures. optB88-vdW is close kin to rev-vdW-DF2, so their agreement shows little, and RPBE has no dispersion, so it binds large fragments too weakly. A star marks what is adsorbed. Each fragment is alone in its cell on a clean face, where a film that grows is crowded and rough. Energies are electronic, with no zero-point energy unless they say so. Against 15 barriers of small molecules on Ru, Rh, Ir and NiAl, derived from measurements (three are those of functionals that match molecular beams, one of them RPBE), the mean absolute error was 0.41 eV (46% of the mean size) in rev-vdW-DF2, 0.50 (55%) in r²SCAN+rVV10, 0.35 (39%) in optB88-vdW and 0.16 (18%) in RPBE. On average rev-vdW-DF2 put the 7 from the gas 0.56 eV (77%) too low, the 5 splittings on the surface 0.29 eV (31%) too low and the 3 recombinations 0.28 eV (22%) too high. In rev-vdW-DF2, 29 differences between them of over 0.2 eV (0.87 on average) were 58% off, and 86% had the right sign. So rev-vdW-DF2 missed our pass mark (0.2 eV and 25%, with differences under 50% off and 85% right in sign). RPBE met it. Trends between faces are barely tested. No measured case had a halogen, a precursor or a large ligand, or was on Mo or a silicide."], "members": [{"member": "Ir(100)", "rev-vdW-DF2": 0.27, "r²SCAN+rVV10": 0.35, "optB88-vdW": 0.24, "RPBE": 0.26}, {"member": "Ir(111)", "rev-vdW-DF2": 1.25, "r²SCAN+rVV10": 1.32, "optB88-vdW": 1.23, "RPBE": 1.35}, {"member": "Ir(211)", "rev-vdW-DF2": 0.95, "r²SCAN+rVV10": 1.07, "optB88-vdW": 0.95, "RPBE": 1.15}, {"member": "Mo(110)", "rev-vdW-DF2": 0.19, "r²SCAN+rVV10": 0.19, "optB88-vdW": 0.19, "RPBE": 0.26}, {"member": "Mo(111)", "rev-vdW-DF2": 0.25, "r²SCAN+rVV10": 0.32, "optB88-vdW": 0.23, "RPBE": 0.42}, {"member": "Mo(321)", "rev-vdW-DF2": 0.19, "r²SCAN+rVV10": 0.25, "optB88-vdW": 0.18, "RPBE": 0.2}, {"member": "Rh(100)", "rev-vdW-DF2": 0.36, "r²SCAN+rVV10": 0.44, "optB88-vdW": 0.34, "RPBE": 0.35}, {"member": "Rh(111)", "rev-vdW-DF2": 0.68, "r²SCAN+rVV10": 0.7, "optB88-vdW": 0.68, "RPBE": 0.79}, {"member": "Rh(211)", "rev-vdW-DF2": 0.63, "r²SCAN+rVV10": 0.65, "optB88-vdW": 0.61, "RPBE": 0.69}, {"member": "Ru(0001)", "rev-vdW-DF2": 0.45, "r²SCAN+rVV10": 0.47, "optB88-vdW": 0.43, "RPBE": 0.54}, {"member": "Ru(10-11)", "rev-vdW-DF2": 0.46, "optB88-vdW": 0.45, "RPBE": 0.48}, {"member": "Ru(10-15)", "r²SCAN+rVV10": 0.6, "optB88-vdW": 0.43, "RPBE": 0.48}, {"member": "W(110)", "rev-vdW-DF2": 0.21, "r²SCAN+rVV10": 0.26, "optB88-vdW": 0.19, "RPBE": 0.23}]}]}